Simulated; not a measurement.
{"formula": "Sr2ZrO4", "space_group": "Pbam", "property": "point defect", "of": {"defect": "Sr on Zr's site"}, "method": {"name": "r²SCAN supercell at one k-point, searched from several starting structures in PBEsol, corrected for its size, and set against HSE06's band edges", "program": "VASP 6.6.1, with our DFT code for the band edges and the permittivity, and pydefect 0.10.1 for the correction"}, "notes": ["Charges from +2 to −2 were calculated, in a supercell of 84 atoms whose images lie 11.8 Å apart. There, at one mean-value k-point, away from Γ, VASP relaxed 15 defect structures with PBEsol, and then, with r²SCAN, the best at each charge that the defect held. A relaxation stops, often at its first step in the second functional, once it is predicted to gain under 4 meV more in the first or 8 meV in the second, and that gain is counted. One that runs out of steps may have up to 50 meV left. The size correction (after Kumagai and Oba) uses a static permittivity of 12 to 50 by axis.", "Only the nearest neighbours are listed, so longer bonds may be left out.", "The remaining notes are on the crystal's structure and ground state.", "The gap in r²SCAN is typically 20 to 30% too narrow, by our tests."], "caution": "Some of these results are doubtful; see the notes after them.", "values": {"stable_charges": null, "transition_levels": null, "formation_energy_with_fermi_level_at_valence_band_top_eV": null, "formation_energy_with_fermi_level_in_mid_gap_eV": null}, "structure": {"cell": {"a": 6.052, "b": 10.252, "c": 3.381}, "sites": [["Sr", "4g", 0.0669, 0.3204, 0], ["Zr", "2b", 0, 0, 0.5], ["O", "4g", 0.2146, 0.0458, 0], ["O", "4h", 0.1322, 0.8139, 0.5]], "relaxed_in": "r²SCAN", "starting_structure": "a calculated one from the Open Quantum Materials Database"}, "ground_state": {"method": "r²SCAN", "program": "our DFT code", "energy_above_hull_meV_per_atom": 30, "magnetic_order": "none"}, "notes_on_the_results": {"notes": ["The band edges are HSE06's, by our DFT code, 5.1 eV apart. Aligned by the mean electrostatic potential, HSE06's valence-band top lies 0.75 eV below r²SCAN's, and its conduction-band bottom 0.30 eV above r²SCAN's, whose gap is 4.06 eV with the supercell's settings. Unless it is said below, a deep level stays put while those edges move, so its depth changes by that edge's shift.", "The defect's levels aren't settled, since at a charge of 0 a run didn't finish or didn't settle.", "The study goes on without counting those runs of the defect, so none of the numbers below is settled. As the Fermi level rises through the gap, the defect's charge goes from 0 to −1, then −2. (0/−1) isn't settled: at a charge of 0, a state that holds its hole may be missing. (−1/−2) lies 1.65 eV above the valence-band top and 3.46 eV below the conduction-band bottom: its hole traps itself on a pair of O that were 4.75 Å apart. That comes from the closed shell's own orbital, counted from the band edge, which avoids the self-interaction that spreads such a carrier. This level moves with that edge, so HSE06's shift is no part of its depth. It isn't known whether the defect can turn positive.", "At a charge of −2, it has 6 O at 2.37 to 2.52 Å, where Zr had 6 O at 2.07 to 2.18 Å. At a charge of −1 the defect has the trapped hole. It is shared by two O, which close from 4.75 to 4.61 Å and hold 48% and 35% of its orbital.", "Formation energy, not settled: −0.13 eV with the Fermi level in mid-gap (3.29 eV or less at the valence-band top and −5.24 eV at the conduction-band bottom), under the conditions of growth that favour the defect most, with chemical potentials, counted from the elements at 0 K, of −4.85 eV for Sr and −9.81 eV for Zr, in equilibrium with O₂ gas at 1000 K and 1 bar, solid SrO from the Materials Project and solid SrZrO₃ from the Materials Project. Under the conditions that favour it least, it costs 4.85 eV more. Where the energy is below zero, the defect would form until it had moved the Fermi level. These energies put the crystal 30 meV per atom above its competing phases of other formulas, which is within the functional's error, so it is taken as level with them, which narrows the chemical potentials' range or fixes them.", "At a charge of −1 the defect can capture an electron from the conduction-band bottom, which frees 3.46 eV. Its luminescence isn't settled, since its levels aren't, so these numbers are only for information. The atoms then move, by 1.6 amu^½ Å in mass-weighted distance, and give 0.70 eV to phonons, so the emission peaks at 2.76 eV. Of that relaxation, 0.35 eV is the correction for the cell's size, mostly for the ions' polarisation beyond it. The motion and its forces are only those within the cell. By the forces that set off that motion, the phonons' mean energy is 49 meV, and so the Huang–Rhys factor is 14. That makes the band 0.44 eV wide at half its height in the cold, and 0.51 eV at 300 K. The two states' parabolas cross 2.7 eV up, which is the classical barrier to capture without light. Any error in HSE06's gap passes into these energies.", "At a charge of 0 at least one starting structure didn't settle, or rearranged the whole cell, and is left out.", "These further numbers aren't settled. A state at a charge of +2 isn't counted, since this method can't put a further, loosely held hole on the same footing as the trapped first one. If it is counted, then by r²SCAN's own states, at +2, +1, 0, −1 and −2, without the trapped one, (0/−1) lies 0.26 eV inside the valence band, and (+2/−1) lies 0.40 eV above the valence-band top.", "The remaining notes are on the crystal's structure and ground state.", "Another structure of this formula, one built by analogy in space group P4_2/ncm, lies 15 meV per atom below the crystal."], "on_the_method": {"known_error": "This sort of defect wasn't checked systematically, but donors' levels deeper than 0.1 eV were 0.4 eV from measured ones on average, and anion vacancies' 0.6 eV; formation energies were 0.5 eV off for Schottky and Frenkel pairs, nearly all in halides, and a like calculation of neutral oxygen vacancies was 0.8 eV off."}}, "run_times": {"this_property": ["Our DFT code, r²SCAN single point (14 atoms, 48 k-points): 11 s on 4 vCPUs (AMD EPYC).", "Our DFT code, HSE06 single point with band energies (14 atoms, 30 k-points, bands at 3 k-points): 43 s on 16 vCPUs (AMD EPYC).", "Our DFT code, r²SCAN single point with band energies (14 atoms, 135 k-points, bands at 4 k-points): 17 s on 4 vCPUs (AMD EPYC).", "Our DFT code, r²SCAN DFPT Γ-point phonons, permittivity and Born charges with their ground state (14 atoms, 48 k-points, further k-points of its own for the field's response): 21 s on 16 vCPUs (AMD EPYC).", "pydefect, finite-size charge corrections, 22 runs: 2 to 12 s each on 4 vCPUs (AMD EPYC), summing to 96 s.", "Its runs, timed or not, include those on the perfect crystal, and any on an element, but not those behind its hull of competing phases."]}}